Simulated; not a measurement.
{"series": "Core levels after adsorption of HF on bare oxides", "what_changes": "the oxide", "about": "These values are gathered from the members' own records, and the series may have further members that aren't given here. A pair of members is compared in the methods that have both. The methods disagree on it if two put it in opposite orders, each by more than any stated margin, and it's otherwise too close to tell if one is within that margin. Signs are counted likewise. A percentage is null where the mean size is within the margin. Agreement between methods doesn't show that they're right.", "quantities": [{"quantity": "F 1s binding energy from the clean face's vacuum level, in eV", "methods_and_checks": ["Plane-wave PAW DFT in VASP 6.6.1, as the difference of total energies with and without a core hole, corrected on a surface for the hole's periodic images. Each functional takes the same structure, which r²SCAN+rVV10 in our DFT code relaxed, mostly from a learned potential's proposal. Each element's binding energies are tied to one measured line, so the functionals' agreement on their size shows little, and it's their changes between members that test them. The runs have a frozen core, and on our test molecules r²SCAN's 2p shifts of Al, Si, P and S were on average 6 to 7% larger than all-electron PySCF's, by up to 0.6 eV, and some metals' were off by as large a share or more. A small shift whose initial- and final-state parts nearly cancel can be off by a larger one. A member with unlike atoms of an element gives the sort that its note names. Unless the quantity names an element, that atom can be of another element from one member to the next, as the one that binds comes first. Outside metals each face has its own zero, its vacuum level, so a change of binding energy between faces includes that of their potentials, and spectra wouldn't show it as it stands. Members can differ in their site and coverage, and their own records have the known errors."], "members": [{"member": "bare anatase TiO₂(101)", "note": "1s of F in HF, bonded to H, and to Ti of the surface; its sort is unchecked against measurements", "r²SCAN": 692.54, "HSE06": 692.57, "PBEsol": 692.36}, {"member": "bare monoclinic ZrO₂(-111)", "note": "1s of F in HF, bonded to H, and to Zr of the surface; its sort is unchecked against measurements", "r²SCAN": 691.0, "HSE06": 690.97, "PBEsol": 690.95}], "agreement": {"margin": 0.1, "all methods": {"on_each_member's_sign": {"agree": 2, "disagree": 0}, "on_each_pair's_order": {"agree": 1, "disagree": 0}}, "HSE06 against r²SCAN": {"on_each_member's_sign": {"agree": 2, "disagree": 0}, "on_each_pair's_order": {"agree": 1, "disagree": 0}, "mean_difference": 0.0, "mean_absolute_difference_as_percent_of_the_mean_size": 0.0, "mean_absolute_difference_in_changes_between_members_as_percent_of_their_mean_size": 3.9}, "PBEsol against r²SCAN": {"on_each_member's_sign": {"agree": 2, "disagree": 0}, "on_each_pair's_order": {"agree": 1, "disagree": 0}, "mean_difference": -0.115, "mean_absolute_difference_as_percent_of_the_mean_size": 0.0, "mean_absolute_difference_in_changes_between_members_as_percent_of_their_mean_size": 8.4}}}, {"quantity": "shift from free HF's F bonded to H, in eV", "methods_and_checks": ["Plane-wave PAW DFT in VASP 6.6.1, as the difference of total energies with and without a core hole, corrected on a surface for the hole's periodic images. Each functional takes the same structure, which r²SCAN+rVV10 in our DFT code relaxed, mostly from a learned potential's proposal. Each element's binding energies are tied to one measured line, so the functionals' agreement on their size shows little, and it's their changes between members that test them. The runs have a frozen core, and on our test molecules r²SCAN's 2p shifts of Al, Si, P and S were on average 6 to 7% larger than all-electron PySCF's, by up to 0.6 eV, and some metals' were off by as large a share or more. A small shift whose initial- and final-state parts nearly cancel can be off by a larger one. A member with unlike atoms of an element gives the sort that its note names. Unless the quantity names an element, that atom can be of another element from one member to the next, as the one that binds comes first. Outside metals each face has its own zero, its vacuum level, so a change of binding energy between faces includes that of their potentials, and spectra wouldn't show it as it stands. Members can differ in their site and coverage, and their own records have the known errors."], "members": [{"member": "bare anatase TiO₂(101)", "note": "1s of F in HF, bonded to H, and to Ti of the surface; counted from free HF's F bonded to H; its sort is unchecked against measurements", "r²SCAN": -1.77, "HSE06": -1.74, "PBEsol": -1.95}, {"member": "bare monoclinic ZrO₂(-111)", "note": "1s of F in HF, bonded to H, and to Zr of the surface; counted from free HF's F bonded to H; its sort is unchecked against measurements", "r²SCAN": -3.31, "HSE06": -3.34, "PBEsol": -3.36}], "agreement": {"margin": 0.1, "all methods": {"on_each_member's_sign": {"agree": 2, "disagree": 0}, "on_each_pair's_order": {"agree": 1, "disagree": 0}}, "HSE06 against r²SCAN": {"on_each_member's_sign": {"agree": 2, "disagree": 0}, "on_each_pair's_order": {"agree": 1, "disagree": 0}, "mean_difference": 0.0, "mean_absolute_difference_as_percent_of_the_mean_size": 1.2, "mean_absolute_difference_in_changes_between_members_as_percent_of_their_mean_size": 3.9}, "PBEsol against r²SCAN": {"on_each_member's_sign": {"agree": 2, "disagree": 0}, "on_each_pair's_order": {"agree": 1, "disagree": 0}, "mean_difference": -0.115, "mean_absolute_difference_as_percent_of_the_mean_size": 4.5, "mean_absolute_difference_in_changes_between_members_as_percent_of_their_mean_size": 8.4}}}, {"quantity": "shift from the substrate's own line, of a surface atom that the species has changed, in eV", "methods_and_checks": ["Plane-wave PAW DFT in VASP 6.6.1, as the difference of total energies with and without a core hole, corrected on a surface for the hole's periodic images. Each functional takes the same structure, which r²SCAN+rVV10 in our DFT code relaxed, mostly from a learned potential's proposal. Each element's binding energies are tied to one measured line, so the functionals' agreement on their size shows little, and it's their changes between members that test them. The runs have a frozen core, and on our test molecules r²SCAN's 2p shifts of Al, Si, P and S were on average 6 to 7% larger than all-electron PySCF's, by up to 0.6 eV, and some metals' were off by as large a share or more. A small shift whose initial- and final-state parts nearly cancel can be off by a larger one. A member with unlike atoms of an element gives the sort that its note names. Unless the quantity names an element, that atom can be of another element from one member to the next, as the one that binds comes first. Outside metals each face has its own zero, its vacuum level, so a change of binding energy between faces includes that of their potentials, and spectra wouldn't show it as it stands. Members can differ in their site and coverage, and their own records have the known errors."], "members": [{"member": "bare anatase TiO₂(101)", "note": "2p3/2 of surface Ti bonded to 5 O, and to F of the species; its sort is unchecked against measurements", "r²SCAN": 0.03, "HSE06": -0.01, "PBEsol": 0.04}, {"member": "bare monoclinic ZrO₂(-111)", "note": "3d5/2 of surface Zr bonded to 6 O, and to F of the species; its sort is unchecked against measurements", "r²SCAN": 0.08, "HSE06": 0.09, "PBEsol": 0.08}], "agreement": {"margin": 0.1, "all methods": {"on_each_member's_sign": {"agree": 0, "disagree": 0, "too_close_to_tell": 2}, "on_each_pair's_order": {"agree": 0, "disagree": 0, "too_close_to_tell": 1}}, "HSE06 against r²SCAN": {"on_each_member's_sign": {"agree": 0, "disagree": 0, "too_close_to_tell": 2}, "on_each_pair's_order": {"agree": 0, "disagree": 0, "too_close_to_tell": 1}, "mean_difference": -0.015, "mean_absolute_difference_as_percent_of_the_mean_size": null, "mean_absolute_difference_in_changes_between_members_as_percent_of_their_mean_size": null}, "PBEsol against r²SCAN": {"on_each_member's_sign": {"agree": 0, "disagree": 0, "too_close_to_tell": 2}, "on_each_pair's_order": {"agree": 0, "disagree": 0, "too_close_to_tell": 1}, "mean_difference": 0.005, "mean_absolute_difference_as_percent_of_the_mean_size": null, "mean_absolute_difference_in_changes_between_members_as_percent_of_their_mean_size": null}}}]}